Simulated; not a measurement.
{"formula": "La6FeAl2", "space_group": "P-62m", "property": "orbital make-up of the electronic states", "method": {"name": "r²SCAN, with Löwdin's projections of the states", "program": "our DFT code", "known_error": "In our tests on 61 crystals, our DFT code and VASP agreed within 0.05 eV on a centre and 1 point on a share nine times in ten, but another choice of orbitals often changes a share by 10 to 60% of itself, and typically moves a centre by 0.1 eV, or by 0.3 for an early metal's d and 0.7 for a metal's p."}, "notes": ["Our DFT code projects the states on free atoms' orbitals, made orthogonal by Löwdin's method, and our own script averages over energy, so counts and shares are approximate.", "A shell's centre is the mean energy of the middle 80% of its filled states, over all its element's atoms, and its marks are the means around their 10% and 90% points. Its count includes its share of the bonds, so a formally empty shell has one too.", "Energies are from the Fermi level, and states are counted down to −12 eV, or −17 for La 5d and Al 3p. A shell may have gaps between its marks, so its centre is a mean and needn't be a level. Weight in a distant band can pull a mark far out, and the centre too.", "Densities of states are of both spins, and are converged to about 5%, except beside narrow peaks and in dips. Those at the Fermi level are averaged over about 0.1 eV, so beside a steep edge they take in its tail.", "The rest of the states lies in shells that aren't named, such as most elements' outer s, or in no orbital, as between the atoms. Most metals' empty p shells aren't projected on, so their neighbours' counts and shares take in part of that weight.", "The d shell of La is wide enough to take in part of the neighbours' states, so its weight in the filled states and at the Fermi level can be too high.", "The f shell of La is empty in the free atom, so its count is mixed in from other states, and its weight in the filled states and at the Fermi level depends much on the projection.", "The remaining notes are on the crystal's structure and ground state.", "r²SCAN puts the magnetic metals Cr, Fe and Co too low in energy beside many of their compounds, so one that has been made can seem unstable, most of all where that element is among its competing phases.", "r²SCAN can give a metal moments that are too large, or that the real one lacks, and can choose the wrong order."], "caution": "The crystal's structure or ground state is in some doubt; see the notes after the results.", "values": {"filled_shells": {"La 5d": {"electrons_per_atom": 2.3, "centre_eV": -1.22, "lower_mark_eV": -3.6, "upper_mark_eV": -0.3}, "La 4f": {"electrons_per_atom": 0.1, "centre_eV": -0.79, "lower_mark_eV": -2.6, "upper_mark_eV": -0.2}, "Fe 3d": {"electrons_per_atom": 6.6, "centre_eV": -2.46, "lower_mark_eV": -3.2, "upper_mark_eV": -0.6}, "Al 3p": {"electrons_per_atom": 2.2, "centre_eV": -1.0, "lower_mark_eV": -2.0, "upper_mark_eV": -0.3}}, "states_at_the_fermi_level_per_eV_per_atom": 0.67, "mean_states_per_eV_per_atom_in_ranges_from_the_fermi_level": {"−1.5 to 0 eV": 1.21, "−0.3 to 0 eV": 0.8, "0 to 0.3 eV": 0.83, "0 to 1.5 eV": 1.24}, "shares_at_the_fermi_level_percent": {"La 5d": 62, "Al 3p": 14, "La 4f": 7, "Fe 3d": 7, "the rest": 10}, "states_at_the_fermi_level_per_eV_per_atom_of_its_element": {"La 5d": 0.62, "La 4f": 0.073, "Fe 3d": 0.42, "Al 3p": 0.41}}, "structure": {"cell": {"a": 8.27, "c": 4.639}, "sites": [["La", "3f", 0.419, 0, 0], ["La", "3g", 0.7674, 0, 0.5], ["Fe", "1a", 0, 0, 0], ["Al", "2d", "1/3", "2/3", 0.5]], "relaxed_in": "r²SCAN", "starting_structure": "a calculated one from the Alexandria database"}, "ground_state": {"method": "r²SCAN", "program": "our DFT code", "energy_above_hull_meV_per_atom": 94, "magnetic_order": "antiferromagnetic"}, "notes_on_the_results": {"notes": ["Within 1.5 eV of the Fermi level the density of states, per eV and atom and averaged over about 0.1 eV, is highest (1.69) at −0.80 eV. It stays above half of that from −1.23 to −0.18 eV. Within 1.5 eV of the Fermi level it is lowest (0.57) at −1.30 eV.", "The remaining notes are on the crystal's structure and ground state.", "The crystal's relaxation moved far from the starting structure.", "In its magnetic order, a distortion shifts atoms by up to 0.03 Å, which is averaged out in the structure that is given."]}, "run_times": {"this_property": ["Our DFT code, r²SCAN single point with density of states (18 atoms, 5×5×5 k-mesh, 9×9×9 k-mesh for the density of states, spin-polarised): 5.4 min on 16 vCPUs (AMD EPYC)."]}}